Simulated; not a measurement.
{"formula": "Mg2Ag2Al", "space_group": "C2/c", "property": "plasma frequency and Fermi velocity", "method": {"name": "r²SCAN", "program": "Our DFT code and BoltzTraP2 26.3.1", "known_error": "In our tests on 28 metals, its plasma frequencies missed the measured ones by 13% in the median and were mostly too high, most of all in the magnets Fe and FeSn, at 1.7 and 2.6 times the measured."}, "notes": ["BoltzTraP2 interpolated the bands from 852 irreducible k-points. The sums over the Fermi surface are at 300 K, without spin–orbit coupling. The plasma frequency is Drude's, unscreened. All electrons are taken to have one mean free path λ, which isn't calculated. Correlations that make electrons heavier are left out."], "values": {"plasma_frequency_eV": 6.21, "rms_fermi_velocity_1e5_m_per_s": 10.1, "resistivity_times_mean_free_path_1e-16_ohm_m2": 13.6, "lowest_plasma_frequency_eV": 5.7, "highest_plasma_frequency_eV": 6.54, "resistivity_times_mean_free_path_along_best_axis_1e-16_ohm_m2": 12.5, "resistivity_times_mean_free_path_along_worst_axis_1e-16_ohm_m2": 15.6}, "structure": {"cell": {"a": 9.894, "b": 5.141, "c": 7.506, "beta": 109.7}, "sites": [["Mg", "8f", 0.1839, 0.1515, 0.1476], ["Ag", "8f", 0.1049, 0.3335, 0.4602], ["Al", "4e", 0, 0.7697, 0.25]], "relaxed_in": "r²SCAN", "starting_structure": "a calculated one from the Alexandria database"}, "ground_state": {"method": "r²SCAN", "program": "our DFT code", "energy_above_hull_meV_per_atom": 46, "magnetic_order": "none"}, "repeats": [{"of": "a sum over the Fermi surface", "report": ["Fermi surface at 300 K, on the structure that our DFT code relaxed, by BoltzTraP2 on VASP's bands in r²SCAN without spin–orbit coupling.", "The plasma frequency is 6.72 eV along b, 6.57 at 4° from c and 5.82 at 4° from the normal to the bc plane, with a root mean square of 6.38. The root-mean-square velocity is 10.4 × 10⁵ m/s. On its own k-mesh and at 300 K, this sum has 0.26 states per eV and atom at the Fermi level.", "With one mean free path for all electrons, the resistivity times that path is 12.1 × 10⁻¹⁶ Ω m² along b, 12.3 along c and 15.2 normal to the bc plane, with a harmonic mean of 13.1.", "Each run chooses its own uniform k-mesh, which here has 27,104 points, so part of any difference from another run may be the mesh's."], "run_times": {"this_calculation": ["BoltzTraP2, band interpolation and Boltzmann transport, 4 runs (10 atoms, 4 bands): from 14 s (116 irreducible k-points) to 52 s (2,646 irreducible k-points) on 4 vCPUs (AMD EPYC), summing to 97 s.", "BoltzTraP2, band interpolation and Boltzmann transport (10 atoms, 4 bands, 6,954 irreducible k-points): 2.8 min on 32 vCPUs (AMD EPYC)."]}}], "notes_on_the_results": {"notes": ["The plasma frequency is 6.54 eV along b, 6.35 at 8° from c and 5.70 at 8° from the normal to the bc plane, with a root mean square of 6.21. On their own k-mesh, these sums have 0.26 states per eV and atom at the Fermi level.", "The resistivity times λ is 12.5 × 10⁻¹⁶ Ω m² along b, 13.0 at 4° from c and 15.6 at 4° from the normal to the bc plane, with a harmonic mean of 13.6."]}, "run_times": {"this_property": ["Our DFT code, r²SCAN single point with band energies, 5 runs (10 atoms, 240 k-points): from 9 s (bands at 116 k-points) to 20 s (bands at 320 k-points) on 16 vCPUs (AMD EPYC), summing to 74 s.", "BoltzTraP2, band interpolation and Boltzmann transport, 3 runs (10 atoms): from 9 s (4 bands, 116 irreducible k-points) to 15 s (4 bands, 852 irreducible k-points) on 4 vCPUs (AMD EPYC), summing to 37 s.", "Together these used 22 vCPU-minutes."]}}